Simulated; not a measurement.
{"formula": "BaMg2P2", "space_group": "P-3m1", "property": "point defect", "of": {"defect": "Ho on Ba's site"}, "method": {"name": "HSE06 supercell at one k-point, with the atoms held where r²SCAN+rVV10 left them after a search in PBEsol, and corrected for its size, with the 4f electrons of Ho held in the core, as many as Ho³⁺ has", "program": "VASP 6.6.1, with our DFT code for the band gap and the permittivities, and pydefect 0.10.1 for the correction", "known_error": "This sort of defect wasn't checked systematically, but donors' levels deeper than 0.1 eV were 0.3 eV from measured ones on average, and anion vacancies' 0.5 eV; any level at which the 4f shell of Ho gains or loses an electron is missing, and so is any charge that needs one."}, "notes": ["Charges from +1 to −1 were calculated, in a supercell of 50 atoms whose images lie 10.7 Å apart. There, at one mean-value k-point, away from Γ, VASP relaxed ten defect structures with PBEsol, and then, with r²SCAN+rVV10, the best at each charge that the defect held. A relaxation stops, often at its first step in the second functional, once it is predicted to gain under 4 meV more in the first or 8 meV in the second, and that gain is counted. One that runs out of steps may have up to 50 meV left. The size correction (after Kumagai and Oba) uses a static permittivity of 13.3 to 15.6 by axis.", "Only the nearest neighbours are listed, so longer bonds may be left out.", "A shallow level's depth isn't the hybrid's own, since the model takes its mass and permittivity from the study in r²SCAN.", "The remaining notes are on the crystal's structure and ground state.", "The gap in r²SCAN+rVV10 is typically 20 to 30% too narrow, by our tests."], "caution": "Some of these results are doubtful; see the notes after them.", "structure": {"cell": {"a": 4.354, "c": 7.581}, "sites": [["Ba", "1a", 0, 0, 0], ["Mg", "2d", "1/3", "2/3", 0.3772], ["P", "2d", "1/3", "2/3", 0.7231]], "relaxed_in": "r²SCAN+rVV10", "starting_structure": "a calculated one from the Materials Project"}, "values": {"host_band_gap_eV": 1.79, "stable_charges": [1, 0], "transition_levels": [{"charges": "+1/0", "above_valence_band_eV": 1.76, "below_conduction_band_eV": 0.03, "kind": "shallow donor"}]}, "ground_state": {"method": "r²SCAN+rVV10", "program": "our DFT code", "energy_above_hull_meV_per_atom": 0, "magnetic_order": "none"}, "notes_on_the_results": {"notes": ["VASP then ran HSE06 on two of the defect's structures and on the perfect cell, with the atoms held. Those are the states that were stable in r²SCAN or might become so, and the hybrid hasn't tested any other charge. The valence-band top is the perfect cell's highest level, moved by r²SCAN's step from its k-point to the true top, and the gap of 1.8 eV is HSE06's by our DFT code.", "As the Fermi level rises through the gap, the defect's charge goes from +1 to 0. (+1/0) is shallow: no deeper state of its electron was found, and a hydrogen-like model with a calculated band mass of 0.41 free-electron masses binds it by roughly 0.028 eV. No negative state was found to be stable in the gap.", "Counting from the valence-band top, the study from r²SCAN+rVV10's energies, in the same gap, has (+1/0) shallow, about 0.028 eV from the conduction-band bottom by a hydrogen-like model.", "At a charge of +1, it has 6 P at 3.04 to 3.19 Å and 6 Mg at 3.76 to 3.81 Å, where Ba had 6 P at 3.27 Å and 6 Mg at 3.81 Å.", "The 4f electrons of Ho are held in the core, so any band edge, level or trapping that they would bring is left out. At a charge of −1 the extra electrons spread widely from each of the search's usual starting structures that settled in PBEsol, whose conduction band lies too low. A DX centre isn't ruled out."]}, "run_times": {"this_property": ["Our DFT code, r²SCAN single point, 2 runs (5 atoms): 5 s (81 k-points) and 7 s (375 k-points) on 4 vCPUs (AMD EPYC).", "Our DFT code, r²SCAN single point with band energies, 4 runs (5 atoms): from 4 s (81 k-points, bands at 12 k-points) to 7 s (81 k-points, bands at 68 k-points) on 4 vCPUs (AMD EPYC), summing to 23 s.", "Our DFT code, HSE06 single point (5 atoms, 144 k-points): 18 s on 16 vCPUs (AMD EPYC).", "Our DFT code, r²SCAN DFPT Γ-point phonons, permittivity and Born charges with their ground state (5 atoms, 144 k-points, further k-points of its own for the field's response): 20 s on 16 vCPUs (AMD EPYC).", "pydefect, finite-size charge corrections, 11 runs: 2 to 3 s each on 4 vCPUs, summing to 25 s.", "Its runs, timed or not, include those on the perfect crystal, and the semilocal search for the defect's structures."]}}